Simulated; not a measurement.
{"formula": "LaMn3Sc4O12", "space_group": "Im-3", "property": "refractive index and optical absorption", "method": {"name": "r²SCAN+U by independent particles, moved to HSE06's gap, without excitons, local fields, phonons or spin–orbit coupling", "program": "dft", "known_error": "We have no test on magnets, and in our tests on 54 other crystals with direct gaps over 1.2 eV, it missed the refractive index measured below the gap by 3% on average."}, "notes": ["In a magnet one shift for all transitions is crude, and those within an ion's own shell, which colour many such crystals, are missing. r²SCAN+U misplaces the f levels of La, so the transitions from or to them are unreliable.", "The onsets share the error of HSE06's gap. In our tests on 44 magnetic insulators of 3d metals, HSE06 missed the measured gap, mostly an edge of absorption, by 0.7 eV on average, and was usually too wide.", "The remaining notes are on the crystal's structure and ground state.", "In our tests on oxides, the gap in r²SCAN with a U missed measured ones by 0.5 eV on average, and was about as often too wide as too narrow.", "r²SCAN+U can choose the wrong magnetic order, or give one to a crystal that really has none."], "values": {"refractive_index_at_long_wavelengths": 2.14, "electronic_permittivity": 4.57, "refractive_index_at_589_nm": 2.2, "abbe_number": 25, "onset_of_direct_absorption_at_1_per_μm_eV": 4.26, "onset_above_band_gap_eV": 0.12, "onset_of_direct_absorption_at_10_per_μm_eV": 4.33, "direct_absorption_at_589_nm_per_μm": 0, "efficiency_of_an_ideal_solar_cell_0.5_μm_thick_by_direct_absorption_percent": 0.0}, "structure": {"cell": {"a": 7.711}, "sites": [["La", "2a", 0, 0, 0], ["Mn", "6b", 0, 0.5, 0.5], ["Sc", "8c", 0.25, 0.25, 0.25], ["O", "24g", 0, 0.1655, 0.3131]], "relaxed_in": "r²SCAN+U (U = 1.7 eV on Mn)", "starting_structure": "a calculated one from the Alexandria database"}, "ground_state": {"method": "r²SCAN+U", "program": "dft", "energy_above_hull_meV_per_atom": 52, "magnetic_order": "antiferromagnetic"}, "notes_on_the_results": {"notes": ["Every transition is moved up by 1.33 eV, which makes the least direct gap 4.14 eV, as in HSE06. That is also its band gap.", "The transition across r²SCAN+U's least direct gap is forbidden or nearly so: its Kane energy 2|p|²/m is under 0.01 eV. The first transition at that point whose mean Kane energy is 1 eV or more lies 0.77 eV higher.", "Up to 11 eV, the mean ε₂, smoothed by 0.1 eV, has peaks of 2.8 at 4.9 eV, 5.3 at 6.2 eV, 5.4 at 7.2 eV and 6.4 at 9.7 eV."]}, "run_times": {"this_property": ["HSE06 single point with band energies (40 atoms, 3×3×3 k-mesh, bands at 4 k-points, spin-polarised): 58 s on 32 vCPUs (AMD EPYC).", "r²SCAN+U single point with independent-particle optics (40 atoms, 108 k-points, 372 bands, k·p interpolation between the k-points, spin-polarised): 1.8 min on 16 vCPUs (AMD EPYC).", "r²SCAN+U single point with independent-particle optics (40 atoms, 108 k-points, 1 k-point for the optics, 153 empty bands, spin-polarised): 66 s on 16 vCPUs (AMD EPYC).", "Together these used 77 vCPU-minutes."]}}